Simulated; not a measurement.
{"formula": "HfF4", "space_group": "P2_1/c", "property": "lattice thermal conductivity", "of": {"temperature_K": 600}, "method": {"name": "the phonons' Boltzmann equation with three-phonon, four-phonon and isotope scattering, and wave-like tunnelling between branches, on forces from r²SCAN", "program": "The DFT code, phono3py 4.13 and FourPhonon 1.3, with our own scripts for the force constants", "known_error": "In our test of r²SCAN near 300 K on 7 crystals with such strongly damped phonons, it was typically a factor of 1.4 from the measured value, and mostly too low."}, "notes": ["The conductivity is a mean over directions, for the perfect lattice as it is at 0 K, whether or not that survives to this temperature.", "The force constants were fitted to the forces in 70 randomly displaced supercells, with Born charges found by perturbation theory with r²SCAN.", "The strongest bonds set the cubic forces' share, which says little of a loosely held atom.", "The carriers' medians are weighted by the heat that each mode carries, and that of the free path needn't be the product of the other two. These medians follow whichever modes still carry the heat, so more scattering can raise them.", "Branches are counted from the lowest at each wavevector.", "The phonons' mesh has 405 wavevectors, and a listed mode's share of the heat is that of all its equivalent wavevectors together. The modes nearest Γ also stand for the longer waves that the mesh misses, so their shares, and those of the lowest frequencies, depend on the mesh.", "Tunnelling between branches is in the conductivity, and is left out of the shares of the heat and of the medians.", "An element's sites are numbered in the order in which the structure lists them.", "Wavevectors q are in the reciprocal axes of the conventional cell.", "The values leave out spin–orbit coupling.", "The remaining notes are on the crystal's structure and ground state.", "The gap of a halide in r²SCAN is typically 25 to 35% too narrow, by our tests."], "caution": "Some of these results are doubtful; see the notes after them.", "structure": {"cell": {"a": 5.556, "b": 5.564, "c": 7.927, "beta": 105.87}, "sites": [["Hf", "4e", 0.2117, 0.1664, 0.1704], ["F", "4e", 0.0056, 0.0396, 0.7086], ["F", "4e", 0.1415, 0.6578, 0.5212], ["F", "4e", 0.313, 0.2397, 0.452], ["F", "4e", 0.4823, 0.0432, 0.7348]], "relaxed_in": "r²SCAN", "starting_structure": "a guess, made by putting other elements into another crystal's structure, and relaxing or resizing it with learned potentials"}, "values": {"conductivity_W_per_m_K": 2.6, "conductivity_by_axis_W_per_m_K": {"a": 2.8, "b": 2.8, "c": 2.3}, "principal_conductivities_W_per_m_K": [2.1, 2.8, 2.9], "isotopically_pure_conductivity_W_per_m_K": 2.6, "conductivity_in_100_nm_grains_W_per_m_K": 2.3, "conductivity_by_axis_within_one_100_nm_grain_W_per_m_K": {"a": 2.5, "b": 2.5, "c": 2.1}, "frequency_below_which_heat_is_carried_in_100_nm_grains_cm-1": {"50%": 63, "90%": 190}, "percent_of_heat_by_the_lowest_three_branches_in_100_nm_grains": 74, "lattice_thermal_diffusivity_mm2_per_s": 0.77, "isochoric_heat_capacity_MJ_per_m3_K": 3.33, "heat_carriers": {"median_free_path_nm": 10, "median_speed_km_per_s": 2.8, "median_lifetime_ps": 3.4, "percent_of_heat_capacity_that_carries_half_the_heat": 1.0}, "frequency_below_which_heat_is_carried_cm-1": {"50%": 59, "90%": 171}, "percent_of_heat_by_frequency_cm-1": {"0 to 50": 36, "50 to 100": 44, "100 to 150": 8, "150 to 200": 4, "200 to 250": 2, "250 to 300": 2, "over 300": 3}, "percent_of_heat_by_branch": {"1": 29, "2": 28, "3": 20, "4": 3, "5": 3, "6": 1, "7 to 60": 15}, "modes_that_carry_the_most_heat": [{"branch": 3, "at": "q = (0, 1/9, 0)", "equivalent_wavevectors": 2, "frequency_cm-1": 30, "speed_km_per_s": 4.5, "lifetime_ps": 14, "percent_of_heat": 2.1}, {"branch": 3, "at": "q = (1/9, 0, 0)", "equivalent_wavevectors": 2, "frequency_cm-1": 31, "speed_km_per_s": 4.5, "lifetime_ps": 13, "percent_of_heat": 1.9}, {"branch": 3, "at": "q = (1/9, 1/9, 0)", "equivalent_wavevectors": 4, "frequency_cm-1": 53, "speed_km_per_s": 5.3, "lifetime_ps": 5.1, "percent_of_heat": 1.8}, {"branch": 3, "at": "q = (0, 0, 1/5)", "equivalent_wavevectors": 2, "frequency_cm-1": 47, "speed_km_per_s": 5.4, "lifetime_ps": 6.3, "percent_of_heat": 1.8}, {"branch": 2, "at": "q = (0, 1/9, 0)", "equivalent_wavevectors": 2, "frequency_cm-1": 25, "speed_km_per_s": 3.8, "lifetime_ps": 15, "percent_of_heat": 1.6}, {"branch": 2, "at": "q = (0, 1/9, 1/5)", "equivalent_wavevectors": 4, "frequency_cm-1": 33, "speed_km_per_s": 3.6, "lifetime_ps": 7.9, "percent_of_heat": 1.6}, {"branch": 1, "at": "q = (0, 1/9, 1/5)", "equivalent_wavevectors": 4, "frequency_cm-1": 26, "speed_km_per_s": 3.3, "lifetime_ps": 9.4, "percent_of_heat": 1.5}, {"branch": 2, "at": "q = (1/9, 0, 0)", "equivalent_wavevectors": 2, "frequency_cm-1": 26, "speed_km_per_s": 3.8, "lifetime_ps": 14, "percent_of_heat": 1.5}], "heat_capacity_weighted_anharmonic_linewidth_percent_of_frequency": 5.5, "cubic_forces_at_classical_thermal_displacements_percent_of_harmonic": 21, "four_phonon_percent_of_heat_carrying_phonons_scattering": 9, "tunnelling_percent_of_conductivity": 25}, "ground_state": {"method": "r²SCAN", "program": "dft", "energy_above_hull_meV_per_atom": 0, "magnetic_order": "none"}, "notes_on_the_results": {"notes": ["The direction of the lowest principal value lies 16° from the normal to a and b.", "The conductivity would be 8% higher without four-phonon scattering, and unchanged in the relaxation-time approximation.", "Our own correction for the longest sound waves, which phono3py's mesh samples poorly, gives 9% of the conductivity.", "The grains' walls are taken to scatter every phonon. The conductivity in grains includes 0.63 W/(m K) of tunnelling, which was calculated again with the walls' scattering added to the modes' widths. The values by axis within one grain include tunnelling.", "Tunnelling isn't calculated again for the mean values without four-phonon scattering and with one isotope of each element, but is held at 0.63 W/(m K).", "By the fitted force constants, the lowest optical mode at Γ is 93 cm⁻¹, moving the atoms mostly along a, with 51% of its kinetic energy on F (21% on F1 and 13% on F4) and 49% on Hf; and the lowest mode of the waves that double the cell, at q = (0, 0, 1/2), is 35 cm⁻¹, with 66% of its kinetic energy on Hf and 34% on F (12% on F4). Under 40 cm⁻¹ the fit can be off by tens of cm⁻¹, and can hide a weak instability. A mode can be low because its atoms are heavy, so these shares needn't show which atom is held most loosely.", "At 600 K its phonons are strongly damped. Heat then also shifts their frequencies, which is left out, and can change the value by a third or more.", "A separate calculation of its harmonic spectrum, by frozen waves, found no imaginary mode at its own wavevectors."]}, "run_times": {"this_property": ["Drawing of randomly displaced supercells: 3 s on 4 vCPUs (Intel Xeon).", "r²SCAN single point, 18 runs: from 19 s (60 atoms, 4 k-points) to 71 s (100 atoms, 2 k-points) on 4 vCPUs (Intel Xeon), summing to 15 min.", "r²SCAN single point, 56 runs: from 8 s (80 atoms, 4 k-points) to 65 s (100 atoms, 2×2×2 k-mesh) on 16 vCPUs, summing to 23 min.", "r²SCAN DFPT permittivity and Born charges with their ground state (20 atoms, 40 k-points, further k-points of its own for the field's response): 19 s on 16 vCPUs (Intel Xeon).", "phono3py and FourPhonon, phonon Boltzmann transport with three-phonon scattering and randomly sampled four-phonon processes, after a fit of force constants to given forces (20 atoms, 405 three-phonon q-points): 9.8 min on 16 vCPUs (Intel Xeon).", "Together these used 10 vCPU-hours."]}}